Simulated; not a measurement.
{"material": "amorphous Hf₉₄Si₆ oxynitride with 40% N", "family": "amorphous high-κ oxides", "design": {"base": "Hf", "second": "Si", "second_percent": 6, "third": null, "third_percent": 0, "fourth": null, "fourth_percent": 0, "nitrogen": 40}, "nominal_atomic_percent": {"Hf": 35.25, "N": 25.0, "O": 37.5, "Si": 2.25}, "method": "One cell of this glass, which learned potentials quenched from the melt and DFT then relaxed. One cell's values scatter about the glass's. Springs kept the hot anions from pairing. So fast a quench leaves more disorder than a real glass has, and the composition may really crystallise or unmix. VASP then calculated the cells in r²SCAN+rVV10 at one k-point, without spin. A cell counts as relaxed if no force is over 0.15 eV/Å. A learned potential proposes how the ions follow a strain or a field, and directions in which it slides are pinned. That can leave one cell's modulus a fifth too high. The moduli are Voigt's averages, an upper bound. Neighbours are counted within 1.32 times the cation's usual distance to its three nearest anions, and their means are over the cations. The mean bond length averages each kind of bond's median. The formation energy is from the elements' crystals and molecules, whose runs had their own cutoff and k-meshes, with no correction. The electrons' responses are plain r²SCAN's. The spectrum is of independent electrons on a finer mesh, with the empty bands raised by HSE06's shift. Tauc's line is fitted where α is 30,000 to 200,000 per cm, and no gap is given where it ends well below the cells' lowest transitions. The index is at 633 nm, from ε∞ in a finite field, with that spectrum's dispersion.", "check_against_measurements": {"summary": "Against measurements on dense films and bulk glasses of oxides and oxynitrides, this method's mean error, and its root-mean-square error in a change, were: density 1% low and 5% (45 cases); Young's modulus 18% low and 21% (29 cases); index 1% high and 3% (34 cases); dielectric constant κ 3% low and 37% (76 cases); Tauc gap 13% low and 23% (31 cases, and 1 with no value). Over amorphous materials of all sorts, they were 1% high and 2% for 50 bond lengths, and 1% high and 13% for 53 coordination numbers. No formation energy or thermal conductivity was compared.", "properties": {"density": {"bar": "met", "least_change_taken_as_resolved": "12%"}, "Young's modulus": {"bar": "missed, with an error in a change of 21% (23% among films), against a bar of 11% and 64% for predicting no change", "least_change_taken_as_resolved": "26%"}, "refractive index": {"bar": "missed, with an error in a change of 4.1% among films, against a bar of 3.5% and 19% for predicting no change", "least_change_taken_as_resolved": "7%"}, "dielectric constant κ": {"bar": "missed, with an error in a change of 37% (45% among films), against a bar of 15% and 90% for predicting no change", "least_change_taken_as_resolved": "57%"}, "Tauc gap": {"bar": "missed, with an error in a change of 23%, against a bar of 9% and 39% for predicting no change", "least_change_taken_as_resolved": "26%"}, "mean bond length": {"bar": "missed, with an error in a change of 2.7% among films, against a bar of 2% and 22% for predicting no change", "least_change_taken_as_resolved": "4%"}, "mean coordination number": {"bar": "missed, with an error in a change of 13% (15% among films), against a bar of 10% and 69% for predicting no change", "least_change_taken_as_resolved": "17%"}}}, "atoms_in_the_cell": {"Hf": 36, "N": 26, "O": 39, "Si": 3}, "density_g_per_cm3": 9.596, "youngs_modulus_gpa": 183.335, "mean_coordination": 5.949, "mean_bond_length_angstrom": 2.119, "formation_energy_ev_per_atom": -2.844, "static_dielectric_constant": 21.717, "refractive_index": 2.378, "tauc_gap_ev": 3.244, "bulk_modulus_gpa": 161.308, "shear_modulus_gpa": 69.944, "electronic_dielectric_constant": 5.341, "hse06_gap_between_levels_at_gamma_ev": 2.935, "failures": [], "structure_from_the_learned_potential": {"cubic_cell_side_angstrom": 10.933, "positions_angstrom": {"Hf": [[10.454, 7.258, 0.496], [9.706, 1.136, 2.51], [7.893, 3.098, 10.078], [10.71, 10.758, 5.515], [3.616, 3.533, 4.276], [8.639, 2.922, 6.731], [2.39, 4.41, 7.118], [2.177, 5.199, 0.71], [6.944, 8.393, 10.155], [5.182, 4.924, 10.08], [1.525, 5.783, 3.763], [1.769, 2.069, 2.097], [3.693, 7.481, 5.406], [3.171, 0.035, 5.096], [9.136, 5.723, 3.921], [3.858, 7.816, 0.319], [7.104, 5.729, 7.38], [4.49, 10.803, 1.501], [8.936, 9.125, 2.444], [6.823, 2.907, 2.271], [1.772, 9.136, 2.838], [10.138, 6.574, 6.76], [4.772, 6.088, 2.857], [5.567, 2.793, 7.375], [0.867, 10.304, 0.031], [7.38, 5.874, 1.21], [0.361, 1.25, 8.166], [2.663, 2.552, 9.998], [3.099, 10.575, 8.155], [10.777, 4.432, 9.109], [4.802, 7.821, 7.999], [6.902, 7.872, 4.707], [6.946, 0.197, 4.093], [10.261, 3.943, 1.418], [1.572, 7.213, 8.807], [6.059, 10.745, 6.939]], "N": [[5.734, 7.026, 6.352], [1.051, 3.296, 0.335], [0.035, 8.73, 1.745], [2.917, 6.815, 1.876], [6.188, 6.717, 9.154], [0.107, 8.637, 9.808], [3.541, 5.614, 4.501], [5.486, 6.549, 0.834], [10.437, 1.852, 5.991], [8.395, 7.59, 0.64], [10.884, 2.749, 3.173], [3.928, 9.361, 6.523], [1.299, 10.338, 4.337], [6.574, 4.008, 0.487], [10.856, 5.736, 2.205], [1.827, 0.417, 6.799], [1.349, 3.105, 8.409], [0.586, 0.505, 1.687], [0.745, 5.98, 10.307], [5.248, 0.622, 5.185], [0.753, 5.606, 7.679], [1.896, 0.588, 9.573], [1.481, 3.984, 5.217], [9.322, 10.603, 3.903], [6.589, 3.988, 8.743], [7.233, 1.487, 7.039]], "O": [[7.205, 9.639, 5.665], [10.251, 0.543, 10.008], [5.989, 9.373, 8.555], [9.577, 4.063, 5.132], [2.875, 1.718, 3.791], [6.934, 9.39, 3.051], [3.699, 3.978, 0.241], [5.281, 3.948, 3.111], [3.684, 10.089, 3.139], [4.611, 0.979, 8.105], [9.542, 2.679, 8.619], [3.142, 6.561, 7.309], [1.996, 7.738, 4.298], [8.781, 2.399, 1.11], [8.719, 10.681, 1.052], [3.365, 1.389, 0.853], [8.239, 6.403, 5.72], [7.524, 1.127, 10.055], [6.875, 4.049, 6.222], [10.098, 10.375, 7.536], [4.977, 7.816, 3.884], [8.41, 4.473, 2.466], [10.837, 6.342, 4.894], [8.921, 7.749, 8.021], [3.333, 6.274, 10.029], [3.166, 8.668, 9.203], [2.381, 4.152, 2.594], [7.935, 1.958, 3.668], [9.231, 4.659, 10.662], [5.972, 1.03, 2.232], [2.699, 9.524, 0.838], [8.861, 7.726, 3.807], [8.523, 9.655, 9.539], [9.107, 5.011, 7.766], [4.018, 3.37, 6.197], [3.928, 3.731, 8.687], [6.899, 6.259, 3.189], [5.406, 9.33, 0.325], [0.326, 8.187, 7.354]], "Si": [[0.03, 3.111, 4.885], [9.984, 8.96, 8.442], [8.722, 0.118, 10.384]]}}, "structure_relaxed_by_dft": {"cubic_cell_side_angstrom": 10.907, "positions_angstrom": {"Hf": [[10.422, 7.25, 0.479], [9.682, 1.134, 2.516], [7.869, 3.087, 10.035], [10.707, 10.695, 5.521], [3.626, 3.51, 4.253], [8.624, 2.9, 6.696], [2.393, 4.4, 7.09], [2.172, 5.189, 0.713], [6.927, 8.379, 10.146], [5.161, 4.909, 10.055], [1.518, 5.767, 3.754], [1.785, 2.074, 2.073], [3.682, 7.455, 5.401], [3.151, 0.045, 5.093], [9.103, 5.706, 3.896], [3.848, 7.799, 0.322], [7.113, 5.716, 7.377], [4.483, 10.769, 1.493], [8.919, 9.106, 2.463], [6.812, 2.891, 2.256], [1.806, 9.082, 2.818], [10.117, 6.544, 6.724], [4.79, 6.075, 2.859], [5.557, 2.792, 7.334], [0.852, 10.28, 0.047], [7.38, 5.849, 1.188], [0.34, 1.249, 8.163], [2.687, 2.536, 9.936], [3.077, 10.543, 8.148], [10.76, 4.414, 9.09], [4.805, 7.787, 7.982], [6.897, 7.852, 4.703], [6.918, 0.216, 4.094], [10.222, 3.921, 1.402], [1.564, 7.196, 8.782], [6.033, 10.724, 6.948]], "N": [[5.736, 7.007, 6.34], [1.035, 3.295, 0.312], [0.053, 8.724, 1.714], [2.883, 6.833, 1.886], [6.16, 6.704, 9.148], [0.099, 8.616, 9.766], [3.542, 5.593, 4.49], [5.484, 6.545, 0.843], [10.414, 1.836, 5.965], [8.375, 7.585, 0.65], [10.862, 2.754, 3.148], [3.944, 9.36, 6.51], [1.312, 10.27, 4.333], [6.552, 3.994, 0.474], [10.816, 5.721, 2.195], [1.785, 0.39, 6.785], [1.352, 3.102, 8.38], [0.585, 0.511, 1.703], [0.755, 5.972, 10.273], [5.232, 0.691, 5.194], [0.755, 5.595, 7.667], [1.872, 0.595, 9.552], [1.491, 3.967, 5.192], [9.296, 10.583, 3.907], [6.567, 3.998, 8.714], [7.224, 1.483, 7.053]], "O": [[7.16, 9.634, 5.658], [10.222, 0.543, 9.991], [5.971, 9.352, 8.552], [9.565, 4.065, 5.113], [2.852, 1.71, 3.77], [6.924, 9.368, 3.051], [3.682, 3.962, 0.239], [5.283, 3.948, 3.097], [3.69, 10.068, 3.137], [4.579, 0.995, 8.111], [9.521, 2.669, 8.596], [3.139, 6.548, 7.288], [1.987, 7.705, 4.312], [8.751, 2.381, 1.093], [8.698, 10.649, 1.057], [3.363, 1.384, 0.825], [8.217, 6.381, 5.703], [7.484, 1.117, 10.037], [6.859, 4.032, 6.198], [10.041, 10.357, 7.532], [4.977, 7.794, 3.885], [8.379, 4.444, 2.455], [10.81, 6.315, 4.869], [8.866, 7.711, 8.001], [3.311, 6.268, 10.016], [3.146, 8.648, 9.172], [2.386, 4.141, 2.581], [7.92, 1.966, 3.678], [9.188, 4.664, 10.629], [5.953, 1.025, 2.24], [2.703, 9.516, 0.829], [8.858, 7.714, 3.822], [8.505, 9.622, 9.519], [9.093, 4.985, 7.742], [4.004, 3.371, 6.175], [3.93, 3.736, 8.655], [6.908, 6.247, 3.181], [5.399, 9.316, 0.335], [0.292, 8.181, 7.304]], "Si": [[0.035, 3.098, 4.865], [9.932, 8.931, 8.417], [8.695, 0.118, 10.366]]}}, "run_times": ["melt and quench on the learned potential PET-MAD-S 1.6 (with VASP's single points, to correct its pressure), 6 runs (96 to 104 atoms): 7,965 to 9,287 s each on 4 vCPUs (AMD EPYC).", "r²SCAN+rVV10 relaxation in VASP, 6 runs (96 to 104 atoms): 227 to 856 s each on 16 vCPUs (AMD EPYC, Intel Xeon).", "r²SCAN response to a field in VASP, 4 runs (96 to 104 atoms): 726 to 1,802 s each on 16 vCPUs (AMD EPYC, Intel Xeon).", "r²SCAN+rVV10 force constants in VASP, 4 runs (96 to 104 atoms): 558 to 687 s each on 16 vCPUs (AMD EPYC, Intel Xeon).", "r²SCAN+rVV10 elastic constants in VASP, 6 runs (96 to 104 atoms): 797 to 1,229 s each on 16 vCPUs (AMD EPYC, Intel Xeon).", "HSE06 levels in VASP, 4 runs (96 to 104 atoms): 171 to 343 s each on 16 vCPUs (AMD EPYC, Intel Xeon).", "r²SCAN optical spectrum in VASP, 4 runs (96 to 104 atoms): 535 to 901 s each on 16 vCPUs (AMD EPYC, Intel Xeon)."]}